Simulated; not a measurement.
{"material": "amorphous Al₅₇Si₃₃Y₁₀ oxide", "family": "silicate glasses and oxynitrides", "design": {"base": "Al", "second": "Y", "second_percent": 10, "third": "Si", "third_percent": 33, "fourth": null, "fourth_percent": 0, "nitrogen": 0}, "nominal_atomic_percent": {"Al": 21.39, "O": 62.48, "Si": 12.38, "Y": 3.75}, "method": "One cell of this glass, which learned potentials quenched from the melt and DFT then relaxed. One cell's values scatter about the glass's. Springs kept the hot anions from pairing. So fast a quench leaves more disorder than a real glass has, and the composition may really crystallise or unmix. VASP then calculated the cells in r²SCAN+rVV10 at one k-point, without spin. A cell counts as relaxed if no force is over 0.15 eV/Å. A learned potential proposes how the ions follow a strain or a field, and directions in which it slides are pinned. That can leave one cell's modulus a fifth too high. The moduli are Voigt's averages, an upper bound. Neighbours are counted within 1.32 times the cation's usual distance to its three nearest anions, and their means are over the cations. The mean bond length averages each kind of bond's median. The formation energy is from the elements' crystals and molecules, whose runs had their own cutoff and k-meshes, with no correction. The electrons' responses are plain r²SCAN's. The spectrum is of independent electrons on a finer mesh, with the empty bands raised by HSE06's shift. Tauc's line is fitted where α is 30,000 to 200,000 per cm, and no gap is given where it ends well below the cells' lowest transitions. The index is at 633 nm, from ε∞ in a finite field, with that spectrum's dispersion.", "check_against_measurements": {"summary": "Against measurements on dense films and bulk glasses of oxides and oxynitrides, this method's mean error, and its root-mean-square error in a change, were: density 1% low and 5% (45 cases); Young's modulus 18% low and 21% (29 cases); index 1% high and 3% (34 cases); dielectric constant κ 3% low and 37% (76 cases); Tauc gap 13% low and 23% (31 cases, and 1 with no value). Over amorphous materials of all sorts, they were 1% high and 2% for 50 bond lengths, and 1% high and 13% for 53 coordination numbers. No formation energy or thermal conductivity was compared.", "properties": {"density": {"bar": "met", "least_change_taken_as_resolved": "12%"}, "Young's modulus": {"bar": "missed, with an error in a change of 21% (23% among films), against a bar of 11% and 64% for predicting no change", "least_change_taken_as_resolved": "26%"}, "refractive index": {"bar": "missed, with an error in a change of 4.1% among films, against a bar of 3.5% and 19% for predicting no change", "least_change_taken_as_resolved": "7%"}, "dielectric constant κ": {"bar": "missed, with an error in a change of 37% (45% among films), against a bar of 15% and 90% for predicting no change", "least_change_taken_as_resolved": "57%"}, "Tauc gap": {"bar": "missed, with an error in a change of 23%, against a bar of 9% and 39% for predicting no change", "least_change_taken_as_resolved": "26%"}, "mean bond length": {"bar": "missed, with an error in a change of 2.7% among films, against a bar of 2% and 22% for predicting no change", "least_change_taken_as_resolved": "4%"}, "mean coordination number": {"bar": "missed, with an error in a change of 13% (15% among films), against a bar of 10% and 69% for predicting no change", "least_change_taken_as_resolved": "17%"}}}, "atoms_in_the_cell": {"Al": 21, "O": 62, "Si": 13, "Y": 3}, "density_g_per_cm3": 3.068, "youngs_modulus_gpa": 120.889, "mean_coordination": 4.432, "mean_bond_length_angstrom": 1.807, "formation_energy_ev_per_atom": -3.153, "static_dielectric_constant": 7.401, "refractive_index": 1.639, "tauc_gap_ev": 6.175, "bulk_modulus_gpa": 97.486, "shear_modulus_gpa": 46.736, "electronic_dielectric_constant": 2.648, "hse06_gap_between_levels_at_gamma_ev": 5.419, "failures": [], "structure_from_the_learned_potential": {"cubic_cell_side_angstrom": 10.59, "positions_angstrom": {"Al": [[5.758, 8.132, 0.1], [8.743, 0.498, 1.333], [0.946, 9.932, 5.405], [6.377, 5.215, 8.978], [1.11, 0.73, 2.777], [4.231, 6.752, 8.459], [2.171, 6.298, 3.999], [7.66, 3.114, 0.792], [8.586, 5.161, 4.914], [5.923, 0.744, 10.138], [1.954, 4.473, 1.894], [7.583, 2.708, 6.091], [8.737, 1.785, 3.796], [0.427, 3.339, 4.308], [5.003, 3.408, 0.608], [5.532, 4.917, 5.919], [6.786, 9.542, 2.717], [5.938, 9.414, 7.73], [9.984, 5.362, 10.236], [9.956, 10.503, 9.339], [10.377, 2.449, 0.894]], "O": [[9.672, 5.404, 6.298], [5.93, 2.395, 6.452], [10.403, 4.805, 8.626], [7.452, 1.316, 0.243], [9.027, 9.663, 0.094], [5.877, 9.584, 9.608], [2.017, 0.752, 5.147], [3.481, 2.215, 6.885], [10.55, 0.599, 1.427], [2.969, 5.911, 2.323], [8.468, 1.174, 5.595], [5.342, 1.517, 8.745], [7.079, 2.463, 4.13], [4.558, 1.865, 3.288], [5.374, 10.243, 1.967], [9.244, 6.875, 0.129], [8.885, 0.312, 8.113], [5.072, 7.929, 7.456], [5.527, 6.574, 2.552], [0.663, 7.201, 7.776], [5.564, 6.645, 9.759], [4.173, 8.053, 0.933], [7.856, 6.323, 3.858], [1.273, 2.851, 1.714], [4.946, 4.118, 4.438], [0.655, 7.143, 3.851], [7.167, 8.38, 1.216], [9.96, 9.694, 6.0], [9.31, 3.697, 4.276], [2.043, 9.073, 6.53], [2.585, 0.76, 9.827], [2.934, 8.146, 8.879], [1.215, 8.267, 1.428], [0.03, 1.673, 3.838], [1.155, 5.134, 0.307], [8.836, 2.281, 1.966], [3.387, 7.922, 3.553], [6.138, 3.501, 1.999], [0.824, 9.699, 3.617], [2.763, 0.339, 2.081], [7.996, 5.512, 8.54], [1.947, 3.244, 9.102], [9.414, 8.366, 2.369], [1.296, 3.252, 5.858], [1.193, 1.259, 7.571], [0.765, 9.484, 9.046], [5.506, 6.558, 5.22], [9.241, 3.896, 0.314], [7.343, 9.515, 6.735], [3.441, 4.18, 0.506], [2.76, 6.358, 5.656], [5.174, 5.227, 7.66], [0.02, 1.599, 9.815], [6.288, 8.572, 4.031], [8.664, 3.144, 7.428], [8.062, 0.1, 2.9], [4.817, 10.472, 6.806], [2.872, 5.579, 8.793], [7.241, 4.513, 5.834], [4.737, 1.643, 0.675], [1.419, 4.621, 3.604], [6.366, 3.896, 10.195]], "Si": [[6.388, 6.942, 3.925], [2.026, 1.863, 6.309], [1.528, 1.672, 9.108], [8.665, 10.437, 6.59], [8.822, 8.201, 0.88], [9.065, 4.664, 7.668], [4.891, 1.474, 7.21], [1.555, 8.465, 8.0], [4.295, 0.843, 2.08], [0.406, 8.314, 2.803], [4.028, 7.152, 2.289], [5.695, 3.023, 3.564], [2.362, 4.561, 9.901]], "Y": [[4.087, 8.381, 5.58], [2.409, 9.403, 0.135], [1.311, 5.383, 6.972]]}}, "structure_relaxed_by_dft": {"cubic_cell_side_angstrom": 10.584, "positions_angstrom": {"Al": [[5.747, 8.127, 0.1], [8.73, 0.5, 1.329], [0.95, 9.927, 5.398], [6.369, 5.21, 8.972], [1.103, 0.718, 2.771], [4.224, 6.752, 8.456], [2.172, 6.286, 4.0], [7.665, 3.125, 0.796], [8.586, 5.168, 4.907], [5.922, 0.744, 10.127], [1.948, 4.467, 1.896], [7.59, 2.715, 6.068], [8.729, 1.772, 3.789], [0.42, 3.332, 4.308], [5.008, 3.401, 0.604], [5.526, 4.923, 5.918], [6.776, 9.536, 2.716], [5.934, 9.403, 7.726], [9.987, 5.363, 10.242], [9.945, 10.497, 9.329], [10.374, 2.445, 0.899]], "O": [[9.674, 5.408, 6.291], [5.952, 2.375, 6.456], [10.394, 4.805, 8.632], [7.443, 1.319, 0.244], [9.016, 9.658, 0.088], [5.872, 9.578, 9.602], [2.024, 0.751, 5.141], [3.489, 2.227, 6.874], [10.537, 0.591, 1.423], [2.976, 5.889, 2.325], [8.467, 1.167, 5.585], [5.31, 1.518, 8.753], [7.078, 2.46, 4.133], [4.559, 1.855, 3.296], [5.356, 10.219, 1.97], [9.238, 6.872, 0.127], [8.87, 0.329, 8.111], [5.064, 7.923, 7.446], [5.527, 6.575, 2.544], [0.669, 7.191, 7.766], [5.561, 6.642, 9.752], [4.159, 8.04, 0.922], [7.853, 6.32, 3.841], [1.286, 2.844, 1.7], [4.931, 4.105, 4.455], [0.647, 7.119, 3.839], [7.155, 8.38, 1.216], [9.967, 9.69, 6.015], [9.296, 3.686, 4.286], [2.046, 9.064, 6.52], [2.585, 0.777, 9.842], [2.934, 8.143, 8.872], [1.217, 8.255, 1.425], [0.026, 1.668, 3.827], [1.159, 5.139, 0.312], [8.826, 2.276, 1.965], [3.371, 7.911, 3.549], [6.129, 3.497, 2.004], [0.817, 9.687, 3.616], [2.754, 0.335, 2.092], [7.981, 5.526, 8.515], [1.949, 3.255, 9.081], [9.403, 8.362, 2.367], [1.293, 3.248, 5.853], [1.203, 1.26, 7.57], [0.766, 9.484, 9.034], [5.5, 6.553, 5.211], [9.251, 3.901, 0.332], [7.344, 9.494, 6.738], [3.45, 4.174, 0.497], [2.767, 6.339, 5.659], [5.167, 5.219, 7.655], [0.015, 1.602, 9.809], [6.278, 8.572, 4.033], [8.67, 3.149, 7.407], [8.05, 0.101, 2.898], [4.814, 10.465, 6.799], [2.872, 5.587, 8.792], [7.234, 4.522, 5.818], [4.737, 1.636, 0.681], [1.409, 4.614, 3.601], [6.376, 3.897, 10.193]], "Si": [[6.386, 6.941, 3.921], [2.032, 1.865, 6.306], [1.527, 1.683, 9.109], [8.66, 10.43, 6.588], [8.811, 8.199, 0.875], [9.061, 4.672, 7.664], [4.893, 1.474, 7.206], [1.555, 8.462, 7.99], [4.286, 0.839, 2.081], [0.403, 8.303, 2.8], [4.021, 7.145, 2.283], [5.691, 3.021, 3.572], [2.365, 4.564, 9.896]], "Y": [[4.088, 8.387, 5.571], [2.407, 9.404, 0.132], [1.316, 5.37, 6.969]]}}, "run_times": ["melt and quench on the learned potential PET-MAD-S 1.6 (with VASP's single points, to correct its pressure), 6 runs (96 to 104 atoms): 2,626 to 3,083 s each on 4 vCPUs (Intel Xeon).", "r²SCAN+rVV10 relaxation in VASP, 6 runs (96 to 104 atoms): 202 to 407 s each on 16 vCPUs (AMD EPYC, Intel Xeon).", "r²SCAN response to a field in VASP, 4 runs (96 to 101 atoms): 778 to 1,209 s each on 16 vCPUs (AMD EPYC, Intel Xeon).", "r²SCAN+rVV10 force constants in VASP, 4 runs (96 to 101 atoms): 399 to 796 s each on 16 vCPUs (AMD EPYC, Intel Xeon).", "r²SCAN+rVV10 elastic constants in VASP, 6 runs (96 to 104 atoms): 599 to 1,033 s each on 16 vCPUs (AMD EPYC, Intel Xeon).", "HSE06 levels in VASP, 4 runs (96 to 101 atoms): 95 to 187 s each on 16 vCPUs (AMD EPYC, Intel Xeon).", "r²SCAN optical spectrum in VASP, 4 runs (96 to 101 atoms): 438 to 586 s each on 16 vCPUs (AMD EPYC)."]}